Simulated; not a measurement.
{"formula": "Rb3MoN3", "space_group": "Cmcm", "property": "relaxed structure and formation energy", "method": {"name": "r²SCAN", "program": "dft", "known_error": "On compounds other than oxides and halides in our tests, it missed measured formation enthalpies by 0.06 eV per atom and volumes by 1.6% on average. Its competing phases and elements may have used any of our builds. Put on one zero, their energies agreed within 0.13 meV per atom in nine of ten, but about one magnetic run in fifty ended in another state."}, "notes": ["A learned potential took the relaxation's first steps, and DFT finished it. No distortion of lower symmetry was looked for, except any that an order of spins or orbitals brings, so the crystal may be unstable against one.", "The hull is built from a list of measured and predicted phases of these elements, in the same method. Most of those were relaxed by a learned potential and then loosely by DFT, which in a few left the potential's cell as it was.", "In our tests the cohesive energies of 22 transition metals missed by 0.4 eV per atom on average, and a compound carries its elements' errors in proportion.", "A label such as Rb1 counts that element's sites, in the structure's order.", "The formation energy is relative to bcc Rb, bcc Mo and N₂ molecules.", "Our list of phases has no other structure of this formula, so none was compared.", "The gap in r²SCAN is typically 20 to 30% too narrow, by our tests."], "structure": {"cell": {"a": 12.588, "b": 7.37, "c": 6.566}, "sites": [["Rb", "4c", 0, 0.3629, 0.25], ["Rb", "8e", 0.2361, 0, 0], ["Mo", "4c", 0, 0.8557, 0.25], ["N", "4a", 0, 0, 0], ["N", "8g", 0.1175, 0.7145, 0.25]], "relaxed_in": "r²SCAN", "before_relaxation": {"source": "a guess, made by putting other elements into another crystal's structure, and relaxing or resizing it with learned potentials", "space_group": "Cmcm", "cell": {"a": 12.662, "b": 7.323, "c": 6.562}, "sites": [["Rb", "4c", 0, 0.3618, 0.25], ["Rb", "8e", 0.2365, 0, 0], ["Mo", "4c", 0, 0.8555, 0.25], ["N", "4a", 0, 0, 0], ["N", "8g", 0.117, 0.7137, 0.25]]}}, "values": {"formation_energy_eV_per_atom": -0.471, "energy_above_hull_meV_per_atom": 0, "cohesive_energy_eV_per_atom": 3.65, "band_gap_eV": 1.6, "gap_is_direct": false, "least_direct_gap_eV": 1.7, "density_g_per_cm3": 4.3, "volume_Å3_per_atom": 21.75, "magnetic_order": "none", "dimensions_of_bonding": 3, "is_polar": false, "nearest_neighbours_Å": {"Mo–N": 1.81, "Rb–N": 2.93}, "neighbours": {"Rb1": "8 N (2 at 2.98, 2 at 3.14 and 4 at 3.65 Å) and 4 Mo (1 at 3.63, 2 at 3.66 and 1 at 3.74 Å)", "Rb2": "5 N (2 at 2.93, 1 at 2.97 and 2 at 3.06 Å)", "Mo": "4 N (2 at 1.81 and 2 at 1.96 Å) [MoN₄ tetrahedron]", "N1": "2 Mo at 1.96 Å (180° apart) and 4 Rb (2 at 2.97 and 2 at 3.14 Å)", "N2": "1 Mo at 1.81 Å and 7 Rb (5 at 2.93 to 3.06 and 2 at 3.65 Å)"}, "shortest_distances_of_other_pairs_Å": {"Rb–Rb": 3.28, "Rb–Mo": 3.56, "Mo–Mo": 3.91}, "lowest_mixture_of_other_formulas": [{"formula": "Rb10Mo6N15", "space_group": "R-3c", "share_of_atoms": 0.738, "formation_energy_eV_per_atom": -0.574, "structure_is_by_analogy": true}, {"formula": "Rb", "share_of_atoms": 0.155}, {"formula": "RbN2", "space_group": "Cmcm", "share_of_atoms": 0.107, "formation_energy_eV_per_atom": -0.19, "structure_is_from": "Alexandria"}], "energy_above_that_mixture_meV_per_atom": -28}, "notes_on_the_results": {"notes": ["Through its 4 N, Mo shares corners with 2 Mo (Mo–N–Mo 180°). That count leaves out Rb.", "No moments survive from a start with parallel spins.", "The band gap is indirect, from the zone-boundary point k = (0.5, 0.5, 0) to Γ. The least direct gap lies at Γ. Here k is in the reciprocal axes of the conventional cell."]}, "run_times": {"relaxation_and_ground_state": ["The learned potential PET-MAD, first guess at the structure, which DFT may not use (14 atoms): 13 s on 4 vCPUs (AMD EPYC).", "r²SCAN single point, 2 runs (14 atoms): 10 s (36 k-points, spin-polarised) and 12 s (120 k-points) on 4 vCPUs.", "r²SCAN relaxation (14 atoms, 36 k-points, 6 steps): 13 s on 4 vCPUs (Intel Xeon).", "r²SCAN single point with band energies (14 atoms, 36 k-points, bands at 57 k-points): 15 s on 16 vCPUs (Intel Xeon).", "r²SCAN single point with band energies (14 atoms, 36 k-points, bands at 29 k-points): 14 s on 4 vCPUs (Intel Xeon).", "Together these used 8.1 vCPU-minutes."]}}